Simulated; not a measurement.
{"formula": "PbMg3Br8", "space_group": "R-3m", "property": "refractive index and optical absorption", "method": {"name": "r²SCAN with spin–orbit coupling, by independent particles, with the shift that would give HSE06's gap without the coupling, and without excitons, local fields or phonons", "program": "dft", "known_error": "In our tests it missed 15 measured gaps of compounds of Tl, Pb or Bi by 0.4 eV on average, mostly too low, and eight refractive indices were 4% too high."}, "notes": ["Each transition is smeared by 0.1 eV, which limits how well an onset is placed.", "Local fields would lower the index and the absorption most for light polarised perpendicular to its layers. In our tests on four layered semiconductors, that index less the one within the layers was 0.2 to 0.6 too high, so a large birefringence may be half the real one, and a small one many times too small or of the wrong sign.", "In our tests on five halides of Tl or Pb, HSE06's gap with the coupling was 0.4 to 1.0 eV narrower than the measured one.", "The remaining notes are on the crystal's structure and ground state.", "Without spin–orbit coupling, the gap in r²SCAN+rVV10 of a halide of Tl or Pb is typically about 10% too narrow.", "With spin–orbit coupling a gap in r²SCAN+rVV10 is usually too narrow, so it needn't be nearer the real one than the gap without."], "values": {"refractive_index_at_long_wavelengths": 1.96, "electronic_permittivity": 3.84, "refractive_index_at_589_nm": 2.02, "refractive_index_at_589_nm_by_polarisation": {"across c": 2.05, "along c": 1.97}, "birefringence_at_long_wavelengths": 0.073, "birefringence_at_589_nm": 0.085, "abbe_number": 20, "onset_of_direct_absorption_at_1_per_μm_eV": 4.06, "onset_above_band_gap_eV": 0.45, "onset_of_direct_absorption_at_10_per_μm_eV": 4.06, "direct_absorption_at_589_nm_per_μm": 0, "efficiency_of_an_ideal_solar_cell_0.5_μm_thick_by_direct_absorption_percent": 0.0}, "structure": {"cell": {"a": 8.012, "c": 18.82}, "sites": [["Pb", "3a", 0, 0, 0], ["Mg", "9e", 0.5, 0, 0], ["Br", "6c", 0, 0, 0.2541], ["Br", "18h", 0.1513, 0.8487, 0.5851]], "relaxed_in": "r²SCAN+rVV10", "starting_structure": "a calculated one from the Alexandria database"}, "ground_state": {"method": "r²SCAN+rVV10", "program": "dft", "energy_above_hull_meV_per_atom": 46, "magnetic_order": "none"}, "notes_on_the_results": {"notes": ["Every transition is moved up by 0.43 eV, which without the coupling would make the least direct gap 4.64 eV, as in HSE06. The coupling narrows r²SCAN's least direct gap by 0.57 eV, to 3.64 eV, which the shift makes 4.06 eV. It narrows r²SCAN's band gap by 0.62 eV, and the same change turns the 4.23 eV in HSE06 into 3.61 eV.", "Up to 11 eV, the mean ε₂, smoothed by 0.1 eV, has peaks of 2.8 at 4.2 eV, 3.4 at 5.5 eV and 5.9 at 9.3 eV.", "Without the coupling, by the same functional and shift, absorption would reach 1 per μm at 4.64 eV, which is 0.41 eV above its band gap of 4.23 eV; the index at 589 nm would be 2.00; the Abbe number would be 24.6; a film's efficiency would be 0.0%.", "The remaining notes are on the crystal's structure and ground state.", "The crystal's relaxation began in space group C2/m with 12 atoms in the primitive cell, and ended within 0.03 Å of the higher symmetry of space group R-3m."]}, "run_times": {"this_property": ["r²SCAN single point, 2 runs (12 atoms): 9 s (3×3×3 k-mesh) and 23 s (5×5×5 k-mesh) on 4 vCPUs (Intel Xeon).", "r²SCAN single point with band energies, 2 runs (12 atoms, 3×3×3 k-mesh): 12 s (bands at 78 k-points) and 14 s (bands at 86 k-points) on 16 vCPUs (Intel Xeon).", "HSE06 single point with band energies (12 atoms, 16 k-points, bands at 7 k-points): 18 s on 16 vCPUs (AMD EPYC).", "r²SCAN+SOC single point with band energies (12 atoms, 3×3×3 k-mesh, with a search for the band edges over many further k-points): 12 s on 16 vCPUs (Intel Xeon).", "r²SCAN+SOC single point with independent-particle optics (12 atoms, 3×3×3 k-mesh, 9×9×9 k-mesh for the optics, 224 bands): 7.8 min on 16 vCPUs (Intel Xeon).", "r²SCAN single point with independent-particle optics (12 atoms, 3×3×3 k-mesh, 9×9×9 k-mesh for the optics, 112 bands): 46 s on 16 vCPUs (Intel Xeon).", "r²SCAN single point with independent-particle optics (12 atoms, 48 k-points, 12-point k-mesh for the optics, 112 bands, k·p interpolation between the k-points): 68 s on 4 vCPUs (Intel Xeon).", "Together these used 2.7 vCPU-hours."]}}